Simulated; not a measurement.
{"molecule": "TaCl4(NEt2)", "what": "How tetrachloro(diethylamido)tantalum ionises, takes up an electron and breaks into ions, in the gas", "formula": "C4H10Cl4NTa", "ligands": {"NEt2": "diethylamido"}, "about": "Each species is calculated as one molecule in vacuum, in its lowest form found. Molecules are chosen to fill series, and some have never been made.", "series": ["The ions of TaCl4X, in the gas", "The ions of TaClₙ(NEt2), in the gas", "Ions by the loss of Cl from TaCl4X, in the gas", "Ions by the loss of X from TaCl4X, in the gas", "Ions by the loss of NEt2 from TaClₙ(NEt2), in the gas"], "method": {"program": "PySCF 2.15.1, with density fitting. Our own code converges most of its orbitals, by direct minimisation, moves the atoms, and does some of its sums in a faster order.", "structures": "Relaxed in ωB97X-D3(BJ) and def2-TZVP (def2-SVP on C and H past 12 atoms), with core potentials beyond Kr, and with diffuse s and p functions for an anion. Differences of its forces gave the harmonic vibrations. Hirshfeld's charges and spins rest on spherical, spin-restricted Hartree–Fock atoms in their ground configurations, with fractional fillings.", "search": "A neutral's shapes, conformers and spins were searched with the learned potential OrbMol-v2, and then with DFT. Each ion was relaxed in its likely spins, first in def2-SVP, from the neutral's structure, from forms that the potential proposed and, with up to 8 atoms, from stretched and bent ones. It's the lowest form that any start reached, even if its bonds changed. Other isomers weren't searched for, and may lie lower.", "energies": "Differences of single points on those structures, with all electrons and scalar relativity (X2C), in x2c-TZVPPall with diffuse s, p and d functions (on H, x2c-TZVPall with a diffuse s). Each electronic state is the lowest found in ωB97X-D3(BJ), and the other methods start from it. Open shells are unrestricted, and so is a singlet where that was found to lower it. The main method is ωB97M-V, whose VV10 term is added after convergence, and B2GP-PLYP is a double hybrid. Each species has the spin that is lowest in ωB97M-V, unless all three other functionals put another lower. PBE0, and r²SCAN more so, tend to spread a hole or an extra electron too widely, which makes such ions too stable. An anion counts only if it holds its electron, in ωB97M-V and at its own structure, since the energy of one that doesn't depends on the basis.", "shared_terms": "Every method's value includes the same spin–orbit shift, from two-component X2C with Boettger's screening, in a split-valence basis, with 30% exact and 70% non-collinear Slater exchange, whose spin part is scaled where a transition metal's spin would otherwise change. In tests that scaling itself lowered a state by up to 0.14 eV (2% of an ionisation energy), and which states had it isn't recorded. The shift can also miss much of a degenerate level's lowering, which matters most in small radicals of heavy metals. Adiabatic values and thresholds are for 0 K, with the same unscaled zero-point energies. Vertical ones have none. An affinity is positive where the anion lies below the neutral.", "neutrals_whose_search_was_refined_in_PBE0-D3(BJ)_in_dft": ["TaCl4(NEt2)", "TaCl3(NEt2)", "TaCl4", "NEt2"]}, "checks_against_measurements": ["On 24 measured vertical ionisation energies of transition metals' compounds (d⁰ and d¹⁰ halides and oxides, metallocenes and two carbonyls), ωB97M-V is off by a mean of 0.22 eV (2.3%), which passes the limit of 5% that was set beforehand, as do its trends. It had no case like this one, so this counts as unchecked.", "On 23 measured adiabatic ionisation energies of transition metals' compounds (small oxides, carbonyls, Cp compounds and three monofluorides), ωB97M-V is off by a mean of 0.22 eV (2.9%), which passes the limit of 5% that was set beforehand, as do its trends. It had no case like this one, so this counts as unchecked.", "On 36 measured adiabatic electron affinities of transition metals' compounds (mostly oxides and carbonyls, with only two halides), ωB97M-V is off by a mean of 0.20 eV (9.8%), which passes the limit of 12% that was set beforehand, as do its trends. It had no case like this one, so this counts as unchecked.", "On 14 measured vertical detachment energies (two thirds of them of metal halides' closed-shell anions), ωB97M-V is off by a mean of 0.13 eV (2.7%), but that is too few to judge. It gave no value for 1 more. Its mean signed error is -2.0%, and its largest is 0.22 eV. Its differences between related molecules are 17% off, and 5 of the 5 that are clearly not zero have the right sign. The other methods' mean errors are PBE0-D3(BJ) 11.1% on 14, r²SCAN-D4 15.0% on 14, B2GP-PLYP-D3(BJ) 5.4% on 14, CCSD(T) 1.2% on 14.", "On 16 measured thresholds of dissociative ionisation (of halomethanes, three hydrides and three carbonyls), ωB97M-V is off by a mean of 0.25 eV (2.1%), which passes the limit of 3% that was set beforehand, as do its trends. It had no case like this one, so this counts as unchecked.", "Vertical affinities and the other thresholds have no check of their own."], "check_of_the_search": "120 of these molecules, of up to 25 atoms, were drawn at random and calculated again from other starts, with twice the search. Of 63 main-group ones, 59 kept their ionisation energies and adiabatic affinity within 0.05 eV (about 0.5% of an ionisation energy), and in 1 a value changed by over 0.2 eV or only one search found the ion. Of 57 with a transition metal, 54 kept their ionisation energies and adiabatic affinity within 0.05 eV (about 0.5% of an ionisation energy), and in none a value changed by over 0.2 eV or only one search found the ion.", "check_in_a_second_code": "Psi4 1.11 repeated ωB97M-V's single points for 56 small molecules drawn at random, from its own first guess and with no search for the electronic state. Of 99 adiabatic ionisation energies and affinities, 88 agree within 0.02 eV (about 0.2% of an ionisation energy, or 1% of an affinity), and 9 differ by over 0.1 eV. In 8 of those Psi4's total energies are the higher, as they would be if it stopped in a higher state. The median difference is 0.3 meV. ", "doubts": ["Some of these results are doubtful; see the notes after them."], "ionisation": {"vertical_ionisation_energy": {"eV": {"ωB97M-V": 9.6, "PBE0-D3(BJ)": 9.34, "r²SCAN-D4": 9.14, "B2GP-PLYP-D3(BJ)": 9.61}, "agreement": "They agree on its sign, and span 0.47 eV (5% of ωB97M-V's).", "of_which_eV": {"spin–orbit": 0.0}}, "adiabatic_ionisation_energy": {"eV": {"ωB97M-V": 8.37, "PBE0-D3(BJ)": 8.2, "r²SCAN-D4": 8.1, "B2GP-PLYP-D3(BJ)": 8.41}, "agreement": "They agree on its sign, and span 0.31 eV (4% of ωB97M-V's).", "of_which_eV": {"zero-point": -0.03, "spin–orbit": 0.01}}, "the_ion's_relaxation_from_the_neutral's_structure_in_ωB97M-V_eV": -1.21, "the_orbital_that_is_emptied_in_ωB97M-V": {"percent_on": {"N 2p": 53, "Cl 3p": 19, "C 2p": 12, "Ta 5d": 8, "H 1s": 6}, "rms_radius_Å": 2.0, "without_that_electron_it_is_a": "doublet"}}, "attachment": {"vertical_electron_affinity": {"eV": {"ωB97M-V": 1.81, "PBE0-D3(BJ)": 1.62, "r²SCAN-D4": 1.46, "B2GP-PLYP-D3(BJ)": 1.53}, "agreement": "They agree on its sign, and span 0.35 eV (19% of ωB97M-V's).", "of_which_eV": {"spin–orbit": 0.09}}, "adiabatic_electron_affinity": {"eV": {"ωB97M-V": 2.12, "PBE0-D3(BJ)": 1.89, "r²SCAN-D4": 1.78, "B2GP-PLYP-D3(BJ)": 1.84}, "agreement": "They agree on its sign, and span 0.34 eV (16% of ωB97M-V's).", "of_which_eV": {"zero-point": 0.03, "spin–orbit": 0.05}}, "anion's_vertical_detachment_energy": {"eV": {"ωB97M-V": 2.52, "PBE0-D3(BJ)": 2.31, "r²SCAN-D4": 2.15, "B2GP-PLYP-D3(BJ)": 2.19}, "agreement": "They agree on its sign, and span 0.37 eV (15% of ωB97M-V's).", "of_which_eV": {"spin–orbit": 0.07}}, "the_ion's_relaxation_from_the_neutral's_structure_in_ωB97M-V_eV": -0.32, "the_extra_electron's_orbital_in_the_relaxed_anion_in_ωB97M-V": {"percent_on": {"Ta 5d": 74, "Cl 3p": 16, "beyond the free atoms' filled and partly filled shells": 6}, "rms_radius_Å": 1.7, "without_that_electron_it_is_a": "singlet"}}, "breaking": {"a_threshold_is": "The least energy that an electron has to bring, for two parts at rest in their lowest forms. An ion can appear later than that, since no barrier or rate of breaking is calculated, and attachment happens only at the molecule's resonances, which aren't calculated either. A negative threshold means that the step gives out energy. To break a bond into neutrals or an ion pair, an electron usually has to excite the molecule first, which can take several eV more than the energy given. Only the breaks that are listed were calculated, and another, such as one within a ligand or the loss of H2 or HX, may need less.", "breaks": [{"parts": [{"species": "TaCl3(NEt2)", "name": "trichloro(diethylamido)tantalum", "spins": {"TaCl3(NEt2)": "doublet"}, "notes": ["Its ions weren't calculated here."]}, {"species": "Cl", "name": "chlorine atom", "spins": {"Cl": "doublet", "Cl⁺": "triplet", "Cl⁻": "singlet"}, "in_ωB97M-V_eV": {"adiabatic ionisation energy": 12.99, "adiabatic electron affinity": 3.59}}], "thresholds": [{"bond dissociation energy at 0 K": "TaCl4(NEt2) → TaCl3(NEt2) + Cl", "eV": {"ωB97M-V": 3.71, "PBE0-D3(BJ)": 3.77, "r²SCAN-D4": 3.89, "B2GP-PLYP-D3(BJ)": 3.9}, "agreement": "They agree on its sign, and span 0.19 eV (5% of ωB97M-V's).", "of_which_eV": {"zero-point": -0.06, "spin–orbit": -0.06}}, {"dissociative ionisation": "e⁻ + TaCl4(NEt2) → TaCl3(NEt2) + Cl⁺ + 2 e⁻", "eV": {"ωB97M-V": 16.7, "PBE0-D3(BJ)": 16.74, "r²SCAN-D4": 16.91, "B2GP-PLYP-D3(BJ)": 16.79}, "agreement": "They agree on its sign, and span 0.21 eV (1% of ωB97M-V's).", "of_which_eV": {"zero-point": -0.06, "spin–orbit": -0.03}, "dissociation_energy_of_TaCl4(NEt2)⁺_into_these_in_ωB97M-V_eV": 8.32}, {"dissociative attachment": "e⁻ + TaCl4(NEt2) → TaCl3(NEt2) + Cl⁻", "eV": {"ωB97M-V": 0.13, "PBE0-D3(BJ)": 0.25, "r²SCAN-D4": 0.31, "B2GP-PLYP-D3(BJ)": 0.39}, "agreement": "They agree on its sign, and span 0.26 eV (200% of ωB97M-V's).", "of_which_eV": {"zero-point": -0.06, "spin–orbit": -0.02}, "dissociation_energy_of_TaCl4(NEt2)⁻_into_these_in_ωB97M-V_eV": 2.24}]}, {"parts": [{"species": "TaCl4", "name": "tantalum tetrachloride", "spins": {"TaCl4": "doublet", "TaCl4⁺": "singlet", "TaCl4⁻": "triplet"}, "in_ωB97M-V_eV": {"adiabatic ionisation energy": 7.26, "adiabatic electron affinity": 1.92}}, {"species": "NEt2", "name": "diethylaminyl radical", "spins": {"NEt2": "doublet", "NEt2⁺": "singlet", "NEt2⁻": "singlet"}, "in_ωB97M-V_eV": {"adiabatic ionisation energy, to NEt2⁺ (rearranged)": 5.09, "adiabatic electron affinity": 0.66}, "notes": ["NEt2⁺ has 1 stretched or broken C–H bond (1.97 Å) and 1 new N–H contact at a bonding distance (1.02 Å).", "In the search's def2-SVP, the lowest form with the neutral's bonds is a triplet 3.6 eV higher, which may not be a minimum."]}], "thresholds": [{"bond dissociation energy at 0 K": "TaCl4(NEt2) → TaCl4 + NEt2", "eV": {"ωB97M-V": 3.21, "PBE0-D3(BJ)": 3.22, "r²SCAN-D4": 3.18, "B2GP-PLYP-D3(BJ)": 3.56}, "agreement": "They agree on its sign, and span 0.38 eV (12% of ωB97M-V's).", "of_which_eV": {"zero-point": -0.15, "spin–orbit": 0.01}}, {"dissociative ionisation": "e⁻ + TaCl4(NEt2) → TaCl4⁺ + NEt2 + 2 e⁻", "eV": {"ωB97M-V": 10.46, "PBE0-D3(BJ)": 10.35, "r²SCAN-D4": 10.2, "B2GP-PLYP-D3(BJ)": 10.59}, "agreement": "They agree on its sign, and span 0.39 eV (4% of ωB97M-V's).", "of_which_eV": {"zero-point": -0.13, "spin–orbit": 0.03}, "dissociation_energy_of_TaCl4(NEt2)⁺_into_these_in_ωB97M-V_eV": 2.09}, {"dissociative ionisation": "e⁻ + TaCl4(NEt2) → TaCl4 + NEt2⁺ (rearranged) + 2 e⁻", "eV": {"ωB97M-V": 8.3, "PBE0-D3(BJ)": 8.39, "r²SCAN-D4": 8.44, "B2GP-PLYP-D3(BJ)": 8.63}, "agreement": "They agree on its sign, and span 0.33 eV (4% of ωB97M-V's).", "of_which_eV": {"zero-point": -0.03, "spin–orbit": 0.01}, "dissociation_energy_of_TaCl4(NEt2)⁺_into_these_in_ωB97M-V_eV": -0.07}, {"dissociative attachment": "e⁻ + TaCl4(NEt2) → TaCl4⁻ + NEt2", "eV": {"ωB97M-V": 1.28, "PBE0-D3(BJ)": 1.43, "r²SCAN-D4": 1.48, "B2GP-PLYP-D3(BJ)": 1.82}, "agreement": "They agree on its sign, and span 0.54 eV (42% of ωB97M-V's).", "of_which_eV": {"zero-point": -0.18, "spin–orbit": -0.01}, "dissociation_energy_of_TaCl4(NEt2)⁻_into_these_in_ωB97M-V_eV": 3.4}, {"dissociative attachment": "e⁻ + TaCl4(NEt2) → TaCl4 + NEt2⁻", "eV": {"ωB97M-V": 2.55, "PBE0-D3(BJ)": 2.64, "r²SCAN-D4": 2.58, "B2GP-PLYP-D3(BJ)": 2.89}, "agreement": "They agree on its sign, and span 0.34 eV (13% of ωB97M-V's).", "of_which_eV": {"zero-point": -0.23, "spin–orbit": 0.01}, "dissociation_energy_of_TaCl4(NEt2)⁻_into_these_in_ωB97M-V_eV": 4.66}, {"ion pair": "e⁻ + TaCl4(NEt2) → TaCl4⁻ + NEt2⁺ (rearranged) + e⁻", "eV": {"ωB97M-V": 6.38, "PBE0-D3(BJ)": 6.6, "r²SCAN-D4": 6.74, "B2GP-PLYP-D3(BJ)": 6.88}, "agreement": "They agree on its sign, and span 0.50 eV (8% of ωB97M-V's).", "of_which_eV": {"zero-point": -0.06, "spin–orbit": -0.01}}]}], "notes": ["Some or all of the channels that give an ion of TaCl3(NEt2) are missing here, and they may need much less than those given.", "In ωB97M-V the form found of TaCl4(NEt2)⁺ lies 0.07 eV above TaCl4 and NEt2⁺ (rearranged), so it's at best metastable, and a loose complex of those would be lower."]}, "structures": [{"species": "TaCl4(NEt2)", "spin": "singlet", "in_ωB97X-D3(BJ)": {"parts": [{"part": "Ta", "count": 1, "Hirshfeld_charge_e": 0.63}, {"part": "Cl", "count": 2, "distances_Å": {"Ta–Cl": 2.339}, "Hirshfeld_charge_e": -0.19}, {"part": "Cl", "count": 2, "distances_Å": {"Ta–Cl": 2.315}, "Hirshfeld_charge_e": -0.17}, {"part": "NEt2", "count": 1, "distances_Å": {"Ta–N": 1.894}, "Hirshfeld_charge_e": 0.09}], "angles_degrees": {"Cl–Ta–Cl": [87, 88, 142, 164], "Cl–Ta–N": [98, 109]}, "zero_point_energy_eV": 3.968, "atoms_Å": "Ta 0.000 0.000 0.000; Cl -0.217 -1.921 1.317; Cl 0.215 1.491 -1.789; Cl -2.181 -0.341 -0.698; Cl 2.169 -0.684 -0.431; C -0.025 3.757 1.188; C -0.833 2.476 1.351; N 0.017 1.273 1.402; C 0.878 1.094 2.584; C 0.082 0.815 3.852; H 0.623 3.948 2.057; H -0.707 4.615 1.085; H 0.602 3.703 0.286; H -1.527 2.363 0.505; H -1.455 2.502 2.260; H 1.511 1.990 2.692; H 1.561 0.257 2.380; H -0.555 -0.071 3.716; H 0.772 0.620 4.687; H -0.553 1.667 4.136"}}, {"species": "TaCl4(NEt2)⁺", "spin": "doublet", "⟨S²⟩_in_ωB97M-V": 0.76, "starts_relaxed": {"by the learned potential": 31, "by DFT": 3}, "in_ωB97X-D3(BJ)": {"parts": [{"part": "Ta", "count": 1, "Hirshfeld_charge_e": 0.66, "Hirshfeld_spin": -0.01}, {"part": "Cl", "count": 2, "distances_Å": {"Ta–Cl": 2.223}, "Hirshfeld_charge_e": 0.0, "Hirshfeld_spin": 0.0}, {"part": "Cl", "count": 2, "distances_Å": {"Ta–Cl": 2.292}, "Hirshfeld_charge_e": -0.07, "Hirshfeld_spin": 0.06}, {"part": "NEt2", "count": 1, "distances_Å": {"Ta–N": 2.165}, "Hirshfeld_charge_e": 0.48, "Hirshfeld_spin": 0.9}], "angles_degrees": {"Cl–Ta–Cl": [97, 106, 156], "Cl–Ta–N": [78, 127]}, "zero_point_energy_eV": 3.936, "atoms_Å": "Ta 0.000 0.000 0.000; Cl -0.160 1.078 1.937; Cl 1.886 -1.170 0.112; Cl 0.812 1.752 -1.235; Cl -1.435 -1.716 0.500; C 0.111 -1.489 -2.897; C -1.124 -0.604 -2.917; N -1.389 0.071 -1.659; C -2.640 0.802 -1.584; C -2.802 1.623 -0.316; H 1.030 -0.907 -2.730; H 0.030 -2.289 -2.145; H 0.223 -1.978 -3.874; H -2.031 -1.179 -3.178; H -1.033 0.189 -3.683; H -2.705 1.434 -2.488; H -3.448 0.050 -1.677; H -3.761 2.159 -0.351; H -2.829 0.989 0.584; H -2.012 2.384 -0.217"}}, {"species": "TaCl4(NEt2)⁻", "spin": "doublet", "⟨S²⟩_in_ωB97M-V": 0.75, "starts_relaxed": {"by the learned potential": 31, "by DFT": 3}, "in_ωB97X-D3(BJ)": {"parts": [{"part": "Ta", "count": 1, "Hirshfeld_charge_e": 0.47, "Hirshfeld_spin": 0.79}, {"part": "Cl", "count": 2, "distances_Å": {"Ta–Cl": 2.434}, "Hirshfeld_charge_e": -0.32, "Hirshfeld_spin": 0.06}, {"part": "Cl", "count": 2, "distances_Å": {"Ta–Cl": 2.368}, "Hirshfeld_charge_e": -0.28, "Hirshfeld_spin": 0.01}, {"part": "NEt2", "count": 1, "distances_Å": {"Ta–N": 1.965}, "Hirshfeld_charge_e": -0.28, "Hirshfeld_spin": 0.07}], "angles_degrees": {"Cl–Ta–Cl": [88, 89, 141, 171], "Cl–Ta–N": [94, 95, 109, 110]}, "zero_point_energy_eV": 3.937, "atoms_Å": "Ta 0.000 0.000 0.000; Cl 0.736 -2.242 0.597; Cl -0.939 2.070 -0.872; Cl -2.137 -0.564 0.851; Cl 1.297 -0.147 -1.976; C 1.837 3.231 1.088; C 0.877 2.286 1.809; N 1.053 0.886 1.403; C 2.115 0.230 2.176; C 1.610 -0.336 3.503; H 2.888 2.946 1.260; H 1.703 4.270 1.437; H 1.642 3.200 0.006; H -0.156 2.594 1.605; H 1.021 2.363 2.903; H 2.928 0.958 2.360; H 2.549 -0.582 1.578; H 0.849 -1.106 3.310; H 2.435 -0.796 4.074; H 1.157 0.450 4.130"}}], "notes_on_the_results": {"doubts": ["The singlet of TaCl4⁻ lies too close to its triplet to be sure of its spin."]}, "run_times": ["ωB97X-D3(BJ) relaxations of a neutral species, with its vibrations, and its single points in four functionals and with spin–orbit coupling, and its ions at that structure, its Hartree–Fock orbitals and its dipole in small fields, in PySCF (20 atoms): 1,978 s on 16 vCPUs (AMD EPYC).", "search over the ions' shapes, conformers and spins, with the learned potential OrbMol-v2, 3 runs (5 to 20 atoms): 27 to 168 s each on 4 vCPUs (AMD EPYC).", "ωB97X-D3(BJ) relaxations of a cation, with its vibrations, and its single points in four functionals and with spin–orbit coupling, in PySCF (20 atoms): 3,035 s on 16 vCPUs (AMD EPYC).", "ωB97X-D3(BJ) relaxations of an anion, with its vibrations, and its single points in four functionals and with spin–orbit coupling, in PySCF (20 atoms): 4,271 s on 16 vCPUs (AMD EPYC).", "ωB97X-D3(BJ) relaxations of a neutral species, with its vibrations, and its single points in four functionals and with spin–orbit coupling, in PySCF (19 atoms): 1,025 s on 16 vCPUs (AMD EPYC).", "ωB97X-D3(BJ) relaxations of a neutral species, with its vibrations, and its single points in four functionals and with spin–orbit coupling, and its ions at that structure, its Hartree–Fock orbitals and its dipole in small fields, in PySCF, 2 runs (1 to 15 atoms): 20 to 705 s each on 4 vCPUs (AMD EPYC).", "ωB97X-D3(BJ) relaxations of a cation, with its vibrations, and its single points in four functionals and with spin–orbit coupling, in PySCF, 2 runs (1 to 15 atoms): 14 to 371 s each on 4 vCPUs (AMD EPYC).", "ωB97X-D3(BJ) relaxations of an anion, with its vibrations, and its single points in four functionals and with spin–orbit coupling, in PySCF, 2 runs (1 to 15 atoms): 13 to 432 s each on 4 vCPUs (AMD EPYC).", "ωB97X-D3(BJ) relaxations of a neutral species, with its vibrations, and its single points in four functionals and with spin–orbit coupling, and its ions at that structure, its Hartree–Fock orbitals and its dipole in small fields, in PySCF (5 atoms): 790 s on 8 vCPUs (AMD EPYC).", "ωB97X-D3(BJ) relaxations of a cation, with its vibrations, and its single points in four functionals and with spin–orbit coupling, in PySCF (5 atoms): 286 s on 8 vCPUs (AMD EPYC).", "ωB97X-D3(BJ) relaxations of an anion, with its vibrations, and its single points in four functionals and with spin–orbit coupling, in PySCF (5 atoms): 1,325 s on 8 vCPUs (AMD EPYC)."]}